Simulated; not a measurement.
{"formula": "PdO2", "space_group": "Pnnm", "property": "infrared spectrum", "method": {"name": "r²SCAN, from the harmonic vibrations at Γ and the Born charges", "program": "dft", "known_error": "In our tests of r²SCAN on 200 measured infrared and Raman lines of 41 crystals, half of the frequencies were within 1.6% and nine in ten within 7%, soft ones worst, but no intensity was compared with a measurement."}, "notes": ["By symmetry, the optical modes are 2Ag + 2B1g + B2g + B3g, seen in Raman spectra alone; B1u + 3B2u + 3B3u, seen in infrared spectra alone; and 2Au, seen in neither.", "Only a few kinds of bond are examined in naming a mode's motion, so it may also stretch others.", "The lines are at their harmonic, transverse frequencies. Stability away from Γ wasn't calculated. Intensities are areas, averaged over directions and for a mole of the formula as it's written. A relative one has the largest as 100, and is null where symmetry forbids the line. Brackets give the direction of the field that is absorbed. Only the main shares of the kinetic energy are given."], "caution": "Some of these results are doubtful; see the notes after them.", "structure": {"cell": {"a": 4.499, "b": 4.507, "c": 3.092}, "sites": [["Pd", "2a", 0, 0, 0], ["O", "4g", 0.3599, 0.2576, 0]], "relaxed_in": "r²SCAN", "starting_structure": "a calculated one from the Open Quantum Materials Database"}, "values": {"infrared_active_lines": 7, "strongest_line_cm-1": 647, "its_intensity_km_per_mol": 367, "total_intensity_km_per_mol": 1087, "highest_polar_longitudinal_frequency_cm-1": 694, "lines": [{"frequency_cm-1": 210, "symmetry": "Au", "relative_intensity": null, "raman_active": false, "kinetic_energy": "Pd 94%"}, {"frequency_cm-1": 249, "symmetry": "B3u (∥ a)", "relative_intensity": 3, "raman_active": false, "kinetic_energy": "Pd 60%, O 40%"}, {"frequency_cm-1": 257, "symmetry": "Ag", "relative_intensity": null, "raman_active": true, "kinetic_energy": "O 100%"}, {"frequency_cm-1": 264, "symmetry": "B2u (∥ b)", "relative_intensity": 19, "raman_active": false, "kinetic_energy": "Pd 98%"}, {"frequency_cm-1": 379, "symmetry": "B2u (∥ b)", "relative_intensity": 0, "raman_active": false, "kinetic_energy": "O 85%"}, {"frequency_cm-1": 381, "symmetry": "B3u (∥ a)", "relative_intensity": 3, "raman_active": false, "kinetic_energy": "O 53%, Pd 47%"}, {"frequency_cm-1": 391, "symmetry": "B1g", "relative_intensity": null, "raman_active": true, "kinetic_energy": "O 100%"}, {"frequency_cm-1": 520, "symmetry": "B2g", "relative_intensity": null, "raman_active": true, "kinetic_energy": "O 100%", "motion": "stretches Pd–O"}, {"frequency_cm-1": 541, "symmetry": "B3g", "relative_intensity": null, "raman_active": true, "kinetic_energy": "O 100%", "motion": "stretches Pd–O"}, {"frequency_cm-1": 627, "symmetry": "Au", "relative_intensity": null, "raman_active": false, "kinetic_energy": "O 94%", "motion": "stretches Pd–O"}, {"frequency_cm-1": 640, "symmetry": "Ag", "relative_intensity": null, "raman_active": true, "kinetic_energy": "O 100%", "motion": "stretches Pd–O"}, {"frequency_cm-1": 647, "symmetry": "B1u (∥ c)", "relative_intensity": 100, "raman_active": false, "kinetic_energy": "O 77%, Pd 23%", "motion": "stretches Pd–O"}, {"frequency_cm-1": 655, "symmetry": "B3u (∥ a)", "relative_intensity": 88, "raman_active": false, "kinetic_energy": "O 84%, Pd 16%", "motion": "stretches Pd–O"}, {"frequency_cm-1": 668, "symmetry": "B1g", "relative_intensity": null, "raman_active": true, "kinetic_energy": "O 100%", "motion": "stretches Pd–O"}, {"frequency_cm-1": 677, "symmetry": "B2u (∥ b)", "relative_intensity": 84, "raman_active": false, "kinetic_energy": "O 89%", "motion": "stretches Pd–O"}]}, "ground_state": {"method": "r²SCAN", "program": "dft", "energy_above_hull_meV_per_atom": 0, "magnetic_order": "none"}, "notes_on_the_results": {"notes": ["The second strongest line, at 655 cm⁻¹, is 88% as strong as the strongest, so a small error could make them change places.", "The Born charges, as means over directions and each element's atoms, are 2.50 for Pd and −1.25 for O. A line's dipole needn't follow from the mean Born charges, since their principal values run from 0.78 to 3.68 for Pd and from −2.17 to −0.06 for O.", "The remaining notes are on the crystal's structure and ground state.", "In r²SCAN, a gap as narrow as this crystal's is often half the real one, or less."]}, "run_times": {"this_property": ["r²SCAN DFPT Γ-point phonons, permittivity and Born charges with their ground state (6 atoms, 350 k-points, further k-points of its own for the field's response): 21 s on 16 vCPUs (AMD EPYC)."]}}